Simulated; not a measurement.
{"conductor": "MoP (WC type)", "space_group": "P-6m2 (187)", "shape": "a free-standing wire along [0001]", "atoms_in_the_bare_cut's_repeat": "Mo2P2", "nominal_diameter_nm_at_r²SCAN's_lattice": 0.48, "series": ["The wires of MoP (WC type) along [0001]"], "about": "The ballistic conductance counts the channels that are open along the current, with the atoms at rest. It's the most that this perfect periodic structure could pass, with ideal contacts, and isn't a resistivity: a real line conducts far less once it's longer than a mean free path, and roughness can scatter its surface's states most.", "method": "Plane-wave PAW DFT in VASP, in r²SCAN, PBEsol, RPBE and PBEsol+SOC, at 450 eV, with the datasets P and Mo_pv, about 11 Å of vacuum and no dipole correction. The structure is r²SCAN's, and in PBEsol and RPBE it's scaled evenly to that method's own bulk volume, without being relaxed again. PBEsol+SOC adds spin–orbit coupling to PBEsol's converged potential, without further self-consistency. The self-consistent run, which gives the work function, has a Gaussian smearing of 0.06 eV, and k-points that span 60 Å or more. In its fixed potential we took the bands and their slopes at 90 k-points in r²SCAN, on a mesh that is 6 times as fine near the Fermi level. Our own script then continued each level linearly across its cell of that mesh, found the chemical potential at 300 K, and averaged the number of open channels over the electrons' energies. The bulk's values are calculated likewise, along the same direction. The nominal diameter and cross-section are those of a cylinder that holds the conductor's atoms at the bulk's mean volume for an atom. The excess energy is at 0 K, over as much of the bulk crystal as its atoms make. 1 fΩ m² is 10⁻¹⁵ Ω m², and one quantum is 77.5 µS.", "structure_found_by": "Of the round cuts of about this diameter through the crystal, we took the one that breaks the fewest bonds for its girth and keeps near the formula, by a count of bonds and not by DFT. It keeps r²SCAN's bulk lattice along its axis, in the shortest repeat. PBEsol relaxed all its atoms, both as cut and from a shaken start with no symmetry. The shaken one ended no lower, to within 4 meV, so r²SCAN then relaxed the other. Longer repeats and other packings weren't searched, so it needn't be the lowest form, and a real wire might reconstruct or break up. r²SCAN's relaxation has 0.1 eV of smearing, and k-points that span 40 Å or more. With those it also tried a start with parallel moments and one with mixed signs. No moment of 0.1 μB stayed that lowers the cell by 3 meV, so the final runs start with no spin. r²SCAN was also searched again with its final run's settings, from parallel and mixed moments, and the lowest settled state is taken if it's over 3 meV lower, in that method alone and with no further relaxation.", "tests": "Our sums gave free electrons' exact conductance within 1% in one, two and three dimensions, but they can miscount at a node or a small gap, usually upwards, unless the mesh there is very fine. Several metals' bulk conductances are within about 1% of those that a second code, our DFT code, gave by another method, and CoSi's and CuAl2's within 3%. A finer mesh moved most tested bulks' by at most about 1%. In six wires, of Cu, Ru, Mo, NiAl, CoSi and NbAs, a cutoff of 600 eV, 5 Å more vacuum or denser k-points in the self-consistent run moved r²SCAN's conductance by at most 1.3%, its excess energy by 0.2% and its work function by 0.09 eV (2%). Two other settings matter more. ", "lab_check": "The conductance hasn't been checked against measurements. The work functions missed our check, on 24 clean faces of ten elements, in films of 1.5 nm or more, against Derry, Kern and Worth's recommended values (as arXiv:1902.07811 quotes them). On average r²SCAN's were 0.28 eV (5.9%) off, PBEsol's 0.20 eV (4.2%) and RPBE's 0.41 eV (8.7%), mostly too low, where our mark was 5%. Their changes between faces were 38 to 43% off, against a mark of 35%, though about 89% had the right sign.", "doubts": ["Some of these results are doubtful; see the notes after them."], "results": {"r²SCAN": {"ballistic_conductance_along": {"[0001]": {"in_quanta_of_2e2_over_h": 0.0001, "per_area_of_the_cross_section_per_fOhm_m2": 0.0, "the_bulk's_per_fOhm_m2": 0.734, "over_the_bulk's": 0.0001, "quanta_with_the_chemical_potential_shifted_by_eV": {"-0.2": 0.131, "-0.1": 0.0029, "+0.1": 0.0014, "+0.2": 0.0656}, "conductivity_over_the_bulk's_if_all_states_had_one_lifetime": 0.0}}, "gap_eV": 0.55, "density_of_states_at_the_chemical_potential_per_eV_and_atom_of_the_conductor": 0.0001, "the_bulk's_density_of_states": 0.369, "work_function_eV": 3.78, "excess_energy_eV_per_atom": 1.659, "excess_energy_per_nominal_surface_J_m2": 2.21}, "PBEsol": {"lengths_scaled_by": 0.993, "ballistic_conductance_along": {"[0001]": {"in_quanta_of_2e2_over_h": 0.0041, "per_area_of_the_cross_section_per_fOhm_m2": 0.0018, "the_bulk's_per_fOhm_m2": 0.758, "over_the_bulk's": 0.0023, "quanta_with_the_chemical_potential_shifted_by_eV": {"-0.2": 1.86, "-0.1": 0.127, "+0.1": 0.0576, "+0.2": 0.995}, "conductivity_over_the_bulk's_if_all_states_had_one_lifetime": 0.0007}}, "gap_eV": 0.34, "density_of_states_at_the_chemical_potential_per_eV_and_atom_of_the_conductor": 0.0037, "the_bulk's_density_of_states": 0.384, "work_function_eV": 3.84, "excess_energy_eV_per_atom": 1.773, "excess_energy_per_nominal_surface_J_m2": 2.4}, "RPBE": {"lengths_scaled_by": 1.0061, "ballistic_conductance_along": {"[0001]": {"in_quanta_of_2e2_over_h": 0.0023, "per_area_of_the_cross_section_per_fOhm_m2": 0.001, "the_bulk's_per_fOhm_m2": 0.737, "over_the_bulk's": 0.0013, "quanta_with_the_chemical_potential_shifted_by_eV": {"-0.2": 1.57, "-0.1": 0.0675, "+0.1": 0.0383, "+0.2": 0.739}, "conductivity_over_the_bulk's_if_all_states_had_one_lifetime": 0.0004}}, "gap_eV": 0.38, "density_of_states_at_the_chemical_potential_per_eV_and_atom_of_the_conductor": 0.0022, "the_bulk's_density_of_states": 0.408, "work_function_eV": 3.7, "excess_energy_eV_per_atom": 1.391, "excess_energy_per_nominal_surface_J_m2": 1.83}, "PBEsol+SOC": {"lengths_scaled_by": 0.993, "ballistic_conductance_along": {"[0001]": {"in_quanta_of_2e2_over_h": 0.004, "per_area_of_the_cross_section_per_fOhm_m2": 0.0017, "the_bulk's_per_fOhm_m2": 0.757, "over_the_bulk's": 0.0023, "quanta_with_the_chemical_potential_shifted_by_eV": {"-0.2": 1.82, "-0.1": 0.122, "+0.1": 0.0569, "+0.2": 0.96}, "conductivity_over_the_bulk's_if_all_states_had_one_lifetime": 0.0007}}, "gap_eV": 0.34, "density_of_states_at_the_chemical_potential_per_eV_and_atom_of_the_conductor": 0.0036, "the_bulk's_density_of_states": 0.385}}, "agreement_on_the_conductance_per_area": {"[0001]": {"range_across_methods_as_percent_of_their_mean": 154, "it_is": "below the bulk's in every method"}}, "inside_the_wire": {"about": "In r²SCAN.", "a_bond_joins_atoms_of_the_ideal_cut_within_A": 2.94, "percent_of_the_bulk's_bonds_lost": 50, "mean_change_in_a_bond's_length_percent": 2.5, "widest_distance_across_between_nuclei_A": 3.3, "percent_of_atoms_that_lost_a_bond": 100}, "structure_in_r²SCAN": {"repeat_A": [[3.1801, 0.0, 0.0]], "currents'_directions": {"[0001]": [1.0, 0.0, 0.0]}, "atoms_A": [["Mo", 0.0, 4.048, 5.478], ["P", 1.59, 2.124, 6.341], ["P", 1.59, 5.426, 6.736], ["Mo", 0.0, 3.502, 7.599]]}, "notes_on_the_results": {"doubts": ["An atom moved by 1.1 Å from the ideal cut, so this has partly rebuilt itself, and may no longer have the named faces or the crystal's packing.", "In r²SCAN, PBEsol, RPBE and PBEsol+SOC it has a gap, so only thermal carriers conduct, and their number is very unsure, as these functionals usually underestimate gaps. The work function is then counted from within that gap."]}, "run_times": ["r²SCAN relaxation of a bulk crystal, in VASP, 2 runs (2 atoms): 23 to 80 s each on 16 vCPUs (AMD EPYC).", "r²SCAN bands of a bulk crystal, in VASP (2 atoms): 307 s on 16 vCPUs (AMD EPYC).", "PBEsol relaxation of a bulk crystal, in VASP, 2 runs (2 atoms): 12 to 25 s each on 16 vCPUs (AMD EPYC).", "PBEsol bands of a bulk crystal, in VASP (2 atoms): 85 s on 16 vCPUs (Intel Xeon).", "RPBE relaxation of a bulk crystal, in VASP, 2 runs (2 atoms): 9 to 28 s each on 16 vCPUs (AMD EPYC).", "RPBE bands of a bulk crystal, in VASP (2 atoms): 112 s on 16 vCPUs (AMD EPYC).", "PBEsol bands with spin–orbit coupling of a bulk crystal, in VASP (2 atoms): 344 s on 16 vCPUs (AMD EPYC).", "PBEsol relaxation of a wire, in VASP, 2 runs (4 atoms): 113 to 121 s each on 16 vCPUs (AMD EPYC, Intel Xeon).", "r²SCAN relaxation of a wire, in VASP (4 atoms): 79 s on 16 vCPUs (AMD EPYC).", "r²SCAN single point of a wire, in VASP, 4 runs (4 atoms): 78 to 259 s each on 16 vCPUs (AMD EPYC, Intel Xeon).", "r²SCAN bands of a wire, in VASP (4 atoms): 259 s on 16 vCPUs (Intel Xeon).", "r²SCAN single point of a bulk crystal, in VASP (2 atoms): 42 s on 16 vCPUs (AMD EPYC).", "PBEsol bands of a wire, in VASP (4 atoms): 100 s on 16 vCPUs (Intel Xeon).", "PBEsol single point of a bulk crystal, in VASP (2 atoms): 14 s on 16 vCPUs (AMD EPYC).", "RPBE bands of a wire, in VASP (4 atoms): 198 s on 16 vCPUs (AMD EPYC).", "RPBE single point of a bulk crystal, in VASP (2 atoms): 13 s on 16 vCPUs (AMD EPYC).", "PBEsol bands with spin–orbit coupling of a wire, in VASP (4 atoms): 402 s on 16 vCPUs (Intel Xeon)."]}